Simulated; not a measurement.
{"formula": "LaV2Al20", "space_group": "Fd-3m", "property": "sound speeds, the Debye temperature, and rough estimates of the thermal conductivity", "method": {"name": "Christoffel's equation for sound, starting from the crystal as relaxed in LDA", "program": "dft", "run_in": "LDA", "by_quantity": ["Debye temperature, longitudinal speed of sound, transverse speed of sound: LDA, from the elastic constants"], "in_general": "The elastic constants, from strained cells in the ground state's own method, give the speeds and the Debye temperature. Cahill's model gives the conductivity of a glass, and Slack's formula a rough one for the crystal, with no scattering calculated and the anharmonicity guessed from Poisson's ratio. In our test on 51 measured crystals, with r²SCAN's elastic constants, Slack's was typically off by a factor of 2.6, either way. The ground state's own program gives the stresses. Our own scripts fit the elastic constants to them, and apply the published formulas."}, "values": {"longitudinal_sound_speed_of_a_polycrystal_in_km/s": 7.28, "shear_sound_speed_of_a_polycrystal_in_km/s": 4.32, "Debye_mean_of_the_sound_speeds_in_km/s": 4.78, "highest_sound_speed_in_any_direction_in_km/s": 7.41, "lowest_sound_speed_in_any_direction_in_km/s": 4.09, "acoustic_impedance_of_a_polycrystal_in_MRayl": 25.4, "Debye_temperature_from_the_elastic_constants_in_K": 563, "least_lattice_thermal_conductivity_at_300_K_by_Cahill's_model_in_W/(m_K)": 1.14, "lattice_thermal_conductivity_at_300_K_by_Slack's_formula_in_W/(m_K)": null}, "structure": {"origin_choice": 2, "cell": {"a": 14.367}, "sites": [["La", "8a", 0.125, 0.125, 0.125], ["V", "16d", 0.5, 0.5, 0.5], ["Al", "16c", 0, 0, 0], ["Al", "48f", 0.4872, 0.125, 0.125], ["Al", "96g", 0.0585, 0.0585, 0.3265]], "relaxed_in": "LDA", "starting_structure": "a measured one from the Crystallography Open Database"}, "notes_on_the_results": {"notes": ["Sound, from the elastic constants by the DFT code's LDA: in a polycrystal 7.28 km/s lengthwise and 4.32 in shear, from a bulk modulus of 98.2 GPa, a shear modulus of 65.2 GPa and a density of 3.50 g/cm³. Its acoustic impedance is 25.4 MRayl.", "The three waves' speeds in km/s are 7.10, 4.48 and 4.48 along a. Over all directions they range from 4.09 to 7.41.", "Debye temperature: 563 K, from a mean speed of 4.78 km/s, which is over the single crystal's directions and weights the slowest waves most.", "Cahill's model gives 1.14 W/(m K) at 300 K for the conductivity that its lattice would have as a glass, which is roughly the least that it could have.", "In LDA it is a metal, whose electrons carry and scatter heat, so Slack's estimate is left out."]}, "run_times": {"this_calculation": ["LDA relaxation in a fixed cell for the elastic constants, 2 runs (46 atoms, 7×7×7 k-mesh, 4 steps): 59 to 98 s each on 16 vCPUs (AMD EPYC)."]}}